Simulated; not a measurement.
{"formula": "Sb4Se3SI4", "space_group": "Pm", "property": "electric field gradients and quadrupole couplings", "method": {"name": "r²SCAN+rVV10", "program": "dft", "known_error": "In our tests on 74 crystals, 83 quadrupole couplings of various elements lay typically 10% from the measured ones, and within 25% four times in five, though small ones can be far off."}, "notes": ["The gradients are for atoms at rest. Vzz is the tensor's principal value of largest size. A coupling is the size of eQVzz/h, for the isotope's tabulated quadrupole moment Q (Stone, IAEA, INDC(NDS)-0833, 2021). A site's number counts its element's sites in the structure's order.", "Spin–orbit coupling is left out, which can move the gradients at and beside Sb and I. In our tests it moved some heavy elements' by next to nothing, and Bi's in Bi₂Se₃ by over half.", "The remaining notes are on the crystal's structure and ground state.", "The gap in r²SCAN+rVV10 is typically 20 to 30% too narrow, by our tests.", "With spin–orbit coupling a gap in r²SCAN+rVV10 is usually too narrow, so it needn't be nearer the real one than the gap without."], "caution": "Some of these results are doubtful; see the notes after them.", "values": {"sites": {"Sb1": {"Vzz_1e21_V_per_m2": -19.2, "asymmetry": 0.09, "isotope": "121Sb", "quadrupole_coupling_size_MHz": 253, "highest_NQR_line_MHz": 75.6}, "Sb2": {"Vzz_1e21_V_per_m2": -22.3, "asymmetry": 0.06, "isotope": "121Sb", "quadrupole_coupling_size_MHz": 293, "highest_NQR_line_MHz": 88.0}, "Sb3": {"Vzz_1e21_V_per_m2": -16.7, "asymmetry": 0.1, "isotope": "121Sb", "quadrupole_coupling_size_MHz": 220, "highest_NQR_line_MHz": 65.7}, "Sb4": {"Vzz_1e21_V_per_m2": -16.1, "asymmetry": 0.15, "isotope": "121Sb", "quadrupole_coupling_size_MHz": 211, "highest_NQR_line_MHz": 63.1}, "Se1": {"Vzz_1e21_V_per_m2": 14.9, "asymmetry": 0.7}, "Se2": {"Vzz_1e21_V_per_m2": 13.3, "asymmetry": 0.72}, "Se3": {"Vzz_1e21_V_per_m2": 13.5, "asymmetry": 0.78}, "S": {"Vzz_1e21_V_per_m2": -7.61, "asymmetry": 0.82, "isotope": "33S", "quadrupole_coupling_size_MHz": 12.8, "highest_NQR_line_MHz": 7.06}, "I1": {"Vzz_1e21_V_per_m2": -30.7, "asymmetry": 0.58, "Vzz_axis": "at 88° to its shortest bond (to Sb)", "isotope": "127I", "quadrupole_coupling_size_MHz": 511, "highest_NQR_line_MHz": 145}, "I2": {"Vzz_1e21_V_per_m2": -30.8, "asymmetry": 0.58, "Vzz_axis": "at 87° to its shortest bond (to Sb)", "isotope": "127I", "quadrupole_coupling_size_MHz": 512, "highest_NQR_line_MHz": 145}, "I3": {"Vzz_1e21_V_per_m2": -30.5, "asymmetry": 0.59, "Vzz_axis": "at 87° to its shortest bond (to Sb)", "isotope": "127I", "quadrupole_coupling_size_MHz": 507, "highest_NQR_line_MHz": 144}, "I4": {"Vzz_1e21_V_per_m2": -32.7, "asymmetry": 0.48, "Vzz_axis": "at 87° to its shortest bond (to Sb)", "isotope": "127I", "quadrupole_coupling_size_MHz": 543, "highest_NQR_line_MHz": 157}}}, "structure": {"cell": {"a": 8.787, "b": 4.126, "c": 10.445, "beta": 90.4}, "sites": [["Sb", "1a", 0, 0, 0], ["Sb", "1a", 0.4986, 0, 0.7513], ["Sb", "1b", 0.2316, 0.5, 0.2619], ["Sb", "1b", 0.729, 0.5, 0.5019], ["Se", "1a", 0.2802, 0, 0.0848], ["Se", "1a", 0.7819, 0, 0.6773], ["Se", "1b", 0.9498, 0.5, 0.1767], ["S", "1b", 0.4647, 0.5, 0.586], ["I", "1a", 0.1043, 0, 0.4596], ["I", "1a", 0.5965, 0, 0.3049], ["I", "1b", 0.1334, 0.5, 0.803], ["I", "1b", 0.6232, 0.5, 0.9516]], "relaxed_in": "r²SCAN+rVV10", "starting_structure": "a calculated one from the Materials Project"}, "ground_state": {"method": "r²SCAN+rVV10", "program": "dft", "energy_above_hull_meV_per_atom": 2, "magnetic_order": "none"}, "notes_on_the_results": {"notes": ["By Löwdin's projections, I1's p orbital along the axis of Vzz holds 1.91 electrons, and the two across it 1.68 each on average; I2's p orbital along the axis of Vzz holds 1.91 electrons, and the two across it 1.68 each on average; I4's p orbital along the axis of Vzz holds 1.92 electrons, and the two across it 1.68 each on average. These counts move charge from anions to cations, so they compare only between sites with like neighbours, and to about 0.03 electron. In our tests such counts followed large changes of a gradient, but not always those of about 10%.", "Where the asymmetry is near 1, Vzz's sign and axis say little."]}, "run_times": {"this_property": ["r²SCAN+rVV10 single point with electric field gradients (12 atoms, 108 k-points): 24 s on 16 vCPUs (Intel Xeon).", "r²SCAN+rVV10 single point (12 atoms, 108 k-points): 14 s on 16 vCPUs (AMD EPYC).", "Together these used 10 vCPU-minutes."]}}